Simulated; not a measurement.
{"material": "amorphous SiO₂/largely crystalline HfO₂ with an oxide layer of 75% Dy and 25% Rb", "family": "dipole layers between amorphous silica and largely crystalline hafnia", "design": {"dopant": "Rb", "codopant": "Dy", "share": 75}, "added_cations_1e14_per_cm2": {"Dy": 5.44, "Rb": 1.81}, "method": "Learned potentials made this structure. NEP89 quenched the two films, and PET-MAD relaxed them, and then, with every mass set to 25 u, melted the middle of the stack at 5000 K, held it at 3200 K for 4.5 ps, cooled it to 1400 K in 9 ps and then to 100 K, and relaxed it. r²SCAN in our DFT code at 500 eV (PAW, Γ point, dipole correction) then relaxed it for up to 12 steps, towards 0.12 eV/Å. Atoms tagged 0 stayed where the potentials put them, and those tagged 2 moved as one body. The undoped stacks' and crystalline oxides' values were calculated beforehand in our DFT code, with the same PAW files. A threshold shift is the vacuum step of a blank, which is the same stack with a layer of HfO₂, less this stack's. The learned potential is poor for open 4f shells, so it melted Y in place of Dy, and only the DFT relaxation tells the two apart. There Dy is trivalent, with its 4f electrons held in the core, so their levels are left out of the gap.", "check_against_measurements": "This method missed its check: for six elements, differences between mean shifts were 0.32 V off, where 0.25 was allowed and predicting no change gives 0.44. That supports a large change's direction, and not its size. The other quantities are unchecked. Measured with Dy alone, in other stacks: about −0.25 V from a 1 nm cap, of which an unknown share reached the interface (Van Elshocht et al., Journal of Vacuum Science and Technology B 27, 209, 2009). No measured shift was compared for Rb.", "limits": "There is no silicon channel, gate metal or fixed charge, and the layer was put at the interface by hand. The potentials have no explicit long-range electrostatics. PET-MAD's energies favour large dipoles more than r²SCAN's do, so it probably exaggerates differences between layers. The slab's free faces can set its gap. The melt's height is fixed by an assumed volume for each oxide, which the added thickness mostly repeats.", "note": "This is one small glass. Its step scatters from glass to glass by 0.6 to 1.2 V, depending on the layer, so only the mean of many is a prediction. A state's shares are as our DFT code divides it among the atoms, and another division would give other shares.", "caution": "Some of these results are doubtful; see the notes after them.", "zero_of_the_shifts": "The blank only adds HfO₂ to HfO₂, which should shift nothing, yet its vacuum step lies 0.26 ± 0.05 V from that of the stack with no layer, for an unknown cause. So the zero of these shifts is unsure by about that much, and those from the blank were mostly more negative than the measured ones.", "threshold_shift_of_all_cells_V": {"mean": -0.789, "standard_error": 0.092, "cells": 127, "mean_from_the_stack_with_no_layer": -0.521}, "r2SCAN": {"vacuum_step_hafnia_less_silica_eV": -1.196, "slab_gap_eV": 4.023, "highest_filled_state_shares": {"O": 0.95, "Si": 0.03, "Hf": 0.0, "Dy": 0.01, "Rb": 0.0}, "lowest_empty_state_shares": {"O": 0.38, "Si": 0.0, "Hf": 0.61, "Dy": 0.0, "Rb": 0.0}, "threshold_shift_V": -0.431, "largest_force_left_eV_per_angstrom": 0.12, "dopants": {"Dy": {"effective_coordination_number": 5.3, "oxygen_bond_angstrom": 2.247, "share_of_its_oxygens_on_Si": 0.35, "share_of_its_oxygens_on_Hf": 0.62}, "Rb": {"effective_coordination_number": 6.73, "oxygen_bond_angstrom": 2.898, "share_of_its_oxygens_on_Si": 0.87, "share_of_its_oxygens_on_Hf": 0.2}}, "Si_O_Si_bridges": 45, "oxygens_on_one_Si": 7, "O_O_bonds": 0}, "structure_from_the_learned_potentials": {"cell_angstrom": [10.5, 10.5, 29.0], "elements": "O O O Si O Si Si Si O O O O O O Si O Si Si O O O O O O Si O Si O O Si Si Si O Si O O O Si Si O O O O O O O O Si O O O Si O Si O O O O O O Si O Si O Si O Si O Si O Si O O O O O O O Hf O O O O O O Hf Hf Hf O Hf O Hf O O Hf O O O O O O O O O O Hf O O Hf O O O O Hf O Hf Hf O O O O Hf O Hf O O Hf O O O Hf Hf O O Hf Hf Hf Hf O Hf Hf O O Hf Dy Dy Dy O O O Dy O O O O O O O Dy Rb Dy Rb", "tags": "101000111111111001111000110001010101111100111011101011100000001001110000112112112122122211111222121211211222112211112222212112211111212222212221111111111111111111", "positions_angstrom": [[5.07, 8.309, 11.179], [4.009, 0.845, 5.657], [1.689, 2.989, 12.061], [4.506, 9.771, 5.772], [3.148, 3.468, 6.124], [2.521, 4.906, 6.72], [2.982, 4.976, 9.666], [9.072, 2.967, 9.206], [4.907, 10.42, 12.274], [7.659, 4.58, 12.649], [10.178, 4.378, 12.387], [10.194, 8.916, 12.125], [1.482, 5.088, 10.354], [8.752, 6.852, 12.126], [6.734, 2.197, 11.252], [4.399, 2.02, 8.017], [7.486, 9.611, 5.963], [4.151, 2.153, 9.602], [2.862, 1.001, 13.062], [3.396, 0.902, 10.336], [7.37, 8.909, 11.946], [7.993, 0.663, 5.822], [10.472, 0.589, 6.206], [8.596, 8.468, 5.549], [6.112, 9.756, 11.235], [6.456, 6.157, 11.029], [9.773, 7.464, 6.105], [3.448, 8.718, 5.06], [9.188, 4.302, 8.234], [3.362, 0.144, 11.758], [3.411, 1.947, 6.719], [7.261, 6.121, 12.446], [0.634, 7.739, 5.215], [2.201, 2.461, 13.488], [2.069, 1.305, 7.377], [2.311, 9.447, 11.682], [1.427, 7.068, 12.496], [8.776, 8.343, 11.467], [0.685, 3.92, 11.19], [7.997, 2.916, 10.419], [2.666, 6.396, 6.012], [0.243, 10.16, 8.602], [8.95, 8.548, 9.871], [3.23, 3.419, 9.932], [3.426, 3.228, 14.193], [9.349, 5.873, 6.032], [5.882, 9.948, 9.604], [1.2, 8.288, 11.553], [0.973, 8.019, 9.966], [8.902, 1.745, 8.1], [5.565, 2.493, 10.197], [9.834, 4.478, 6.745], [3.953, 6.052, 10.381], [8.966, 4.173, 13.513], [10.47, 2.951, 10.083], [1.863, 9.152, 6.901], [10.144, 7.732, 7.681], [6.03, 9.548, 5.19], [9.42, 3.087, 5.94], [0.948, 4.583, 6.894], [9.185, 1.55, 6.5], [3.348, 5.159, 8.078], [5.284, 7.001, 10.283], [7.209, 9.273, 7.526], [2.166, 7.961, 5.786], [8.776, 2.782, 14.254], [10.327, 8.628, 8.998], [6.636, 6.686, 13.807], [1.078, 0.036, 7.262], [4.611, 9.432, 7.369], [5.838, 8.989, 8.324], [5.655, 7.423, 8.712], [0.998, 6.505, 18.209], [6.248, 1.164, 15.862], [1.837, 4.379, 23.887], [6.364, 2.682, 18.168], [0.728, 0.895, 20.313], [4.276, 0.87, 23.937], [2.329, 2.846, 16.302], [8.674, 4.358, 20.003], [1.872, 2.632, 21.93], [1.159, 2.283, 14.701], [1.836, 0.879, 23.884], [7.089, 7.873, 23.888], [3.768, 2.978, 18.621], [5.714, 4.373, 22.414], [0.466, 4.375, 22.412], [8.382, 6.122, 23.512], [1.072, 4.378, 20.006], [7.436, 2.684, 19.873], [5.807, 9.446, 18.286], [2.06, 6.34, 19.896], [8.416, 7.905, 19.676], [4.279, 4.372, 23.938], [5.714, 0.871, 22.415], [9.527, 0.874, 23.94], [3.898, 7.471, 16.816], [1.874, 9.623, 21.93], [8.584, 0.983, 20.097], [9.53, 4.374, 23.937], [0.704, 9.748, 18.23], [0.728, 7.886, 20.363], [9.845, 2.626, 22.122], [1.612, 6.784, 15.202], [1.177, 2.161, 18.082], [8.38, 9.621, 23.513], [9.85, 9.627, 22.124], [4.597, 2.621, 22.124], [9.957, 0.874, 18.627], [8.565, 10.023, 18.077], [7.124, 6.124, 21.928], [9.848, 6.124, 22.118], [0.976, 4.399, 16.802], [5.162, 4.407, 17.96], [5.98, 7.785, 20.33], [10.204, 4.436, 18.355], [8.379, 2.624, 23.514], [4.599, 9.62, 22.122], [7.125, 9.618, 21.931], [7.089, 4.376, 23.884], [1.838, 7.872, 23.881], [7.277, 9.694, 19.735], [1.875, 6.12, 21.925], [2.428, 6.092, 16.755], [3.675, 5.741, 18.864], [4.599, 6.121, 22.121], [0.463, 0.877, 22.414], [6.05, 0.907, 20.235], [3.2, 8.112, 19.706], [6.037, 4.41, 20.139], [1.873, 9.61, 19.836], [2.283, 2.357, 19.743], [9.53, 7.872, 23.934], [9.089, 2.674, 17.977], [0.466, 7.873, 22.409], [5.717, 7.871, 22.414], [3.13, 6.121, 23.51], [3.129, 2.623, 23.513], [4.279, 7.871, 23.938], [7.508, 6.098, 19.776], [3.13, 9.62, 23.512], [7.122, 2.622, 21.932], [7.086, 0.872, 23.884], [4.816, 7.714, 18.552], [7.462, 6.317, 15.838], [4.971, 1.538, 14.204], [4.936, 0.973, 17.897], [3.215, 0.571, 19.501], [9.111, 7.807, 15.815], [6.427, 4.418, 16.269], [10.36, 7.066, 14.124], [3.639, 4.47, 16.498], [6.241, 6.278, 18.119], [8.842, 5.843, 17.93], [7.14, 0.635, 11.288], [9.141, 5.322, 14.661], [3.561, 1.315, 16.245], [6.189, 2.499, 12.731], [7.667, 2.66, 16.157], [3.853, 6.155, 13.454], [9.741, 8.049, 17.877], [9.73, 1.056, 12.478]]}, "structure_after_r2SCAN": {"cell_angstrom": [10.5, 10.5, 29.0], "elements": "O O O Si O Si Si Si O O O O O O Si O Si Si O O O O O O Si O Si O O Si Si Si O Si O O O Si Si O O O O O O O O Si O O O Si O Si O O O O O O Si O Si O Si O Si O Si O Si O O O O O O O Hf O O O O O O Hf Hf Hf O Hf O Hf O O Hf O O O O O O O O O O Hf O O Hf O O O O Hf O Hf Hf O O O O Hf O Hf O O Hf O O O Hf Hf O O Hf Hf Hf Hf O Hf Hf O O Hf Dy Dy Dy O O O Dy O O O O O O O Dy Rb Dy Rb", "tags": "101000111111111001111000110001010101111100111011101011100000001001110000112112112122122211111222121211211222112211112222212112211111212222212221111111111111111111", "positions_angstrom": [[5.399, 8.217, 11.274], [4.009, 0.845, 5.657], [1.814, 2.802, 11.941], [4.506, 9.771, 5.772], [3.148, 3.468, 6.124], [2.521, 4.906, 6.72], [3.215, 4.978, 9.676], [9.197, 2.953, 9.174], [5.126, 10.355, 12.282], [7.917, 4.518, 12.564], [10.464, 4.445, 12.207], [10.518, 8.732, 12.1], [1.697, 4.972, 10.25], [9.0, 6.74, 11.959], [6.936, 2.148, 11.144], [4.399, 2.02, 8.017], [7.486, 9.611, 5.963], [4.426, 2.169, 9.602], [3.048, 0.902, 13.059], [3.644, 0.979, 10.391], [7.666, 8.905, 12.013], [7.993, 0.663, 5.822], [10.472, 0.589, 6.206], [8.596, 8.468, 5.549], [6.356, 9.688, 11.266], [6.646, 6.034, 10.918], [9.773, 7.464, 6.105], [3.448, 8.718, 5.06], [9.188, 4.302, 8.234], [3.595, 0.106, 11.74], [3.411, 1.947, 6.719], [7.519, 6.044, 12.303], [0.634, 7.739, 5.215], [2.424, 2.396, 13.384], [2.069, 1.305, 7.377], [2.565, 9.409, 11.507], [1.852, 6.935, 12.229], [9.03, 8.282, 11.489], [0.905, 3.816, 11.05], [8.27, 2.883, 10.488], [2.666, 6.396, 6.012], [0.243, 10.16, 8.602], [9.103, 8.562, 9.905], [3.748, 3.535, 10.1], [3.697, 3.23, 13.941], [9.349, 5.873, 6.032], [5.977, 9.889, 9.649], [1.502, 8.201, 11.393], [1.159, 7.995, 9.82], [8.902, 1.745, 8.1], [5.971, 2.294, 9.874], [9.834, 4.478, 6.745], [4.082, 6.136, 10.373], [9.282, 4.112, 13.311], [10.67, 2.895, 9.917], [1.863, 9.152, 6.901], [10.144, 7.732, 7.681], [6.03, 9.548, 5.19], [9.42, 3.087, 5.94], [0.948, 4.583, 6.894], [9.185, 1.55, 6.5], [3.348, 5.159, 8.078], [5.472, 6.97, 10.284], [7.209, 9.273, 7.526], [2.166, 7.961, 5.786], [9.162, 2.646, 13.891], [10.424, 8.612, 8.976], [6.951, 6.667, 13.656], [1.078, 0.036, 7.262], [4.611, 9.432, 7.369], [5.838, 8.989, 8.324], [5.655, 7.423, 8.712], [1.751, 6.806, 17.863], [6.746, 1.314, 15.614], [2.651, 4.62, 23.532], [7.023, 2.864, 17.88], [1.46, 1.118, 19.961], [5.09, 1.111, 23.582], [2.932, 3.096, 16.036], [9.433, 4.572, 19.689], [2.686, 2.874, 21.576], [1.501, 2.362, 14.69], [2.65, 1.12, 23.529], [7.903, 8.115, 23.533], [4.415, 3.235, 18.284], [6.528, 4.614, 22.059], [1.279, 4.617, 22.057], [9.196, 6.363, 23.157], [1.818, 4.631, 19.669], [8.189, 2.892, 19.514], [6.536, 9.68, 17.95], [2.798, 6.591, 19.54], [9.19, 8.145, 19.266], [5.093, 4.613, 23.583], [6.527, 1.112, 22.06], [10.34, 1.116, 23.585], [4.649, 7.713, 16.455], [2.688, 9.865, 21.575], [9.337, 1.171, 19.748], [10.343, 4.615, 23.582], [1.43, 9.976, 17.867], [1.497, 8.135, 20.022], [10.659, 2.868, 21.767], [2.184, 7.063, 14.944], [1.785, 2.49, 17.81], [9.194, 9.863, 23.158], [10.664, 9.868, 21.769], [5.411, 2.863, 21.769], [10.674, 1.085, 18.267], [9.282, 10.256, 17.667], [7.938, 6.366, 21.573], [10.662, 6.366, 21.763], [1.642, 4.694, 16.465], [5.837, 4.605, 17.655], [6.772, 8.009, 19.956], [10.897, 4.612, 18.037], [9.193, 2.865, 23.16], [5.412, 9.862, 21.767], [7.939, 9.86, 21.576], [7.902, 4.617, 23.529], [2.652, 8.114, 23.526], [8.032, 9.906, 19.362], [2.688, 6.362, 21.57], [3.143, 6.369, 16.417], [4.411, 5.991, 18.512], [5.413, 6.363, 21.766], [1.276, 1.119, 22.059], [6.813, 1.132, 19.894], [3.952, 8.366, 19.327], [6.806, 4.653, 19.778], [2.604, 9.842, 19.476], [2.968, 2.602, 19.434], [10.344, 8.113, 23.579], [9.719, 2.886, 17.668], [1.279, 8.114, 22.054], [6.531, 8.112, 22.06], [3.943, 6.362, 23.155], [3.942, 2.864, 23.158], [5.092, 8.112, 23.583], [8.277, 6.325, 19.408], [3.944, 9.862, 23.157], [7.936, 2.863, 21.576], [7.899, 1.114, 23.529], [5.559, 7.941, 18.195], [7.964, 6.469, 15.588], [5.293, 1.503, 14.076], [5.593, 1.182, 17.644], [3.92, 0.833, 19.181], [9.693, 7.855, 15.429], [7.024, 4.53, 15.984], [10.888, 6.851, 13.898], [4.294, 4.707, 16.131], [6.968, 6.484, 17.753], [9.576, 6.058, 17.631], [7.341, 0.591, 11.31], [9.527, 5.181, 14.529], [4.095, 1.503, 16.059], [6.223, 2.597, 12.492], [8.236, 2.756, 15.883], [4.29, 5.935, 13.239], [10.461, 8.257, 17.433], [10.026, 0.895, 12.124]]}, "notes_on_the_results": {"known_limit": "Where our DFT code holds a lanthanide's 4f shell in the core, it uses pslibrary's PAW files with an added f projector. That projector was set by agreement with VASP, so a repeat in VASP isn't wholly independent. "}, "run_times": ["melt and quench of 2 cells with the learned potential PET-MAD, 64 runs (162 atoms): 2,013 to 7,165 s each on 4 vCPUs (AMD EPYC, Intel Xeon).", "r²SCAN relaxation in our DFT code, 127 runs (162 atoms): 134 to 1,082 s each on 16 vCPUs (AMD EPYC, Intel Xeon).", "HSE06 single point in our DFT code, 4 runs (162 atoms): 441 to 840 s each on 16 vCPUs (AMD EPYC, Intel Xeon)."]}